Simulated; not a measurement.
{"material": "amorphous SiO₂/largely crystalline HfO₂ with an oxide layer of 75% La and 25% Ga", "family": "dipole layers between amorphous silica and largely crystalline hafnia", "design": {"dopant": "La", "codopant": "Ga", "share": 25}, "added_cations_1e14_per_cm2": {"Ga": 1.81, "La": 5.44}, "method": "Learned potentials made this structure. NEP89 quenched the two films, and PET-MAD relaxed them, and then, with every mass set to 25 u, melted the middle of the stack at 5000 K, held it at 3200 K for 4.5 ps, cooled it to 1400 K in 9 ps and then to 100 K, and relaxed it. r²SCAN at 500 eV (PAW, Γ point, dipole correction) then relaxed it for up to 12 steps, towards 0.12 eV/Å. Atoms tagged 0 stayed where the potentials put them, and those tagged 2 moved as one body. The undoped stacks' and crystalline oxides' values were calculated beforehand in the DFT code, with the same PAW files. A threshold shift is the vacuum step of a blank, which is the same stack with a layer of HfO₂, less this stack's.", "check_against_measurements": "This method missed its check: for six elements, differences between mean shifts were 0.32 V off, where 0.25 was allowed and predicting no change gives 0.44. That supports a large change's direction, and not its size. The other quantities are unchecked. No measured shift was compared for Ga.", "limits": "There is no silicon channel, gate metal or fixed charge, and the layer was put at the interface by hand. The potentials have no explicit long-range electrostatics. PET-MAD's energies favour large dipoles more than r²SCAN's do, so it probably exaggerates differences between layers. The slab's free faces can set its gap. The melt's height is fixed by an assumed volume for each oxide, which the added thickness mostly repeats.", "note": "This is one small glass. Its step scatters from glass to glass by 0.6 to 1.2 V, depending on the layer, so only the mean of many is a prediction. A state's shares are as the DFT code divides it among the atoms, and another division would give other shares.", "zero_of_the_shifts": "The blank only adds HfO₂ to HfO₂, which should shift nothing, yet its vacuum step lies 0.26 ± 0.05 V from that of the stack with no layer, for an unknown cause. So the zero of these shifts is unsure by about that much, and those from the blank were mostly more negative than the measured ones.", "threshold_shift_of_all_cells_V": {"mean": -0.557, "standard_error": 0.062, "cells": 128, "mean_from_the_stack_with_no_layer": -0.292}, "r2SCAN": {"vacuum_step_hafnia_less_silica_eV": -0.16, "slab_gap_eV": 3.837, "highest_filled_state_shares": {"O": 0.96, "Si": 0.0, "Hf": 0.04, "La": 0.0, "Ga": 0.0}, "lowest_empty_state_shares": {"O": 0.51, "Si": 0.04, "Hf": 0.17, "La": 0.2, "Ga": 0.07}, "threshold_shift_V": -0.637, "largest_force_left_eV_per_angstrom": 0.114, "dopants": {"Ga": {"effective_coordination_number": 4.46, "oxygen_bond_angstrom": 1.897, "share_of_its_oxygens_on_Si": 0.22, "share_of_its_oxygens_on_Hf": 0.78}, "La": {"effective_coordination_number": 5.31, "oxygen_bond_angstrom": 2.423, "share_of_its_oxygens_on_Si": 0.39, "share_of_its_oxygens_on_Hf": 0.68}}, "Si_O_Si_bridges": 42, "oxygens_on_one_Si": 12, "O_O_bonds": 0}, "structure_from_the_learned_potentials": {"cell_angstrom": [10.5, 10.5, 29.0], "elements": "O Si O O Si O O O Si O O O Si Si O O Si O O Si Si Si O O O O O O O Si Si O O Si O Si Si O Si O O O O O O O Si O O Si O Si O Si O Si O O O Si O O O Si O O Si Si O O O O O O Hf O O Hf O Hf O Hf O O Hf O O O O O O Hf O O Hf Hf O O Hf O Hf O O O O O O Hf Hf Hf O Hf O Hf Hf O Hf O O O O Hf O O O Hf Hf O O Hf O O O Hf O O Hf O O O Hf O O O O O La O O La Ga La O La O O O O O Ga La La O O", "tags": "11101001111001111000000001101101110011010000100011111010011010010000101122212222121121212211212111112211211111222112112211221221122212111222122111111111111111111111", "positions_angstrom": [[2.451, 9.912, 10.712], [1.736, 8.567, 11.298], [5.962, 6.16, 8.983], [5.727, 4.44, 7.219], [3.789, 4.175, 16.92], [9.86, 3.636, 5.819], [4.069, 10.345, 7.558], [7.532, 7.787, 10.327], [1.317, 2.502, 13.07], [6.95, 3.92, 9.651], [8.366, 5.596, 17.715], [3.89, 1.062, 5.216], [5.192, 7.603, 6.004], [6.128, 0.995, 11.152], [10.405, 1.794, 13.228], [3.14, 5.841, 9.065], [1.56, 6.224, 9.234], [2.062, 2.992, 5.568], [9.553, 6.292, 5.977], [6.739, 4.906, 8.377], [4.602, 10.347, 6.013], [10.162, 10.208, 6.445], [0.714, 2.523, 7.756], [4.682, 3.587, 5.131], [3.867, 2.398, 7.474], [3.886, 4.867, 15.416], [2.283, 1.642, 12.019], [0.279, 1.008, 5.648], [8.949, 2.344, 9.044], [8.518, 8.671, 9.305], [3.622, 2.554, 5.854], [1.382, 7.634, 10.045], [5.384, 1.352, 12.54], [7.056, 8.428, 11.731], [6.201, 0.14, 6.18], [4.479, 6.776, 8.847], [4.345, 7.193, 11.738], [0.511, 1.33, 10.22], [4.22, 1.172, 8.5], [2.957, 1.512, 9.437], [7.399, 4.626, 5.243], [4.439, 8.884, 5.306], [8.222, 4.952, 7.69], [5.248, 6.187, 5.209], [5.428, 1.099, 9.65], [1.017, 6.368, 7.685], [5.783, 4.693, 5.627], [9.318, 7.638, 8.313], [0.748, 5.192, 10.2], [10.498, 4.831, 11.622], [2.949, 7.918, 12.239], [2.05, 0.962, 10.585], [0.416, 3.826, 15.744], [8.778, 4.847, 6.144], [6.768, 10.008, 11.418], [7.301, 9.563, 6.683], [8.658, 9.953, 5.904], [1.125, 4.023, 12.524], [4.423, 5.714, 12.306], [10.303, 7.266, 7.069], [7.52, 1.895, 11.166], [10.142, 0.188, 7.999], [4.367, 7.405, 7.374], [8.185, 3.082, 10.257], [7.586, 9.566, 8.286], [0.325, 8.695, 6.415], [10.347, 1.604, 8.767], [0.586, 2.57, 6.14], [9.219, 3.904, 11.183], [6.732, 8.081, 6.28], [9.37, 9.57, 10.292], [4.433, 7.701, 10.184], [8.722, 9.456, 21.854], [5.222, 6.734, 22.054], [1.723, 8.208, 23.439], [5.205, 4.452, 17.664], [3.464, 1.812, 23.863], [10.469, 0.371, 22.333], [5.216, 4.204, 21.857], [10.469, 5.62, 22.34], [2.558, 7.937, 19.599], [5.224, 8.207, 23.444], [3.569, 5.455, 20.132], [10.36, 0.35, 20.227], [6.97, 0.37, 22.34], [10.465, 5.83, 20.126], [6.968, 1.809, 23.868], [8.028, 6.278, 15.052], [10.472, 9.503, 23.806], [1.72, 6.733, 22.051], [1.035, 6.91, 17.345], [9.874, 1.73, 18.733], [1.719, 1.484, 22.047], [10.455, 8.954, 18.575], [8.716, 2.956, 23.444], [1.782, 9.924, 19.421], [5.337, 10.055, 17.996], [6.909, 5.322, 20.175], [0.642, 8.759, 16.607], [7.952, 2.823, 18.936], [1.717, 2.955, 23.44], [6.976, 9.503, 23.816], [4.616, 0.094, 15.112], [5.164, 2.41, 19.473], [3.472, 7.063, 23.863], [6.58, 3.454, 14.584], [1.238, 1.144, 18.18], [6.44, 1.214, 18.618], [1.777, 6.184, 19.152], [1.346, 2.025, 16.246], [10.469, 1.808, 23.864], [3.47, 5.62, 22.338], [8.721, 6.734, 22.052], [6.08, 1.504, 14.53], [4.301, 9.153, 16.451], [8.719, 1.486, 22.051], [7.691, 7.397, 16.922], [3.493, 10.481, 20.214], [3.474, 9.506, 23.815], [10.474, 7.061, 23.868], [6.819, 1.48, 16.557], [8.73, 9.375, 19.684], [5.228, 9.454, 21.858], [5.22, 1.482, 22.054], [8.406, 0.271, 18.261], [8.723, 8.207, 23.441], [6.969, 5.619, 22.342], [9.662, 1.696, 16.608], [2.627, 5.065, 17.641], [3.469, 0.37, 22.337], [6.96, 4.252, 23.818], [1.726, 9.455, 21.854], [2.556, 9.419, 17.543], [5.216, 2.958, 23.443], [8.843, 8.986, 16.319], [2.934, 8.247, 15.251], [5.214, 4.328, 19.705], [8.711, 4.206, 21.86], [6.974, 7.06, 23.869], [1.717, 4.204, 21.857], [8.823, 4.713, 19.509], [10.462, 4.252, 23.814], [3.465, 4.255, 23.815], [7.801, 0.548, 14.38], [3.201, 2.679, 16.802], [1.065, 0.025, 15.547], [5.684, 5.603, 14.266], [5.783, 7.669, 16.391], [0.152, 7.611, 14.916], [9.27, 0.077, 12.326], [8.379, 0.328, 16.216], [1.653, 5.798, 15.369], [5.7, 7.854, 12.443], [8.584, 3.795, 16.134], [10.321, 3.636, 18.682], [7.524, 8.029, 18.862], [6.97, 0.009, 20.231], [2.224, 2.2, 14.374], [8.21, 8.34, 12.877], [9.241, 7.116, 13.849], [2.542, 10.118, 13.838], [4.954, 8.63, 19.798], [10.0, 6.011, 12.58], [0.725, 9.129, 12.409]]}, "structure_after_r2SCAN": {"cell_angstrom": [10.5, 10.5, 29.0], "elements": "O Si O O Si O O O Si O O O Si Si O O Si O O Si Si Si O O O O O O O Si Si O O Si O Si Si O Si O O O O O O O Si O O Si O Si O Si O Si O O O Si O O O Si O O Si Si O O O O O O Hf O O Hf O Hf O Hf O O Hf O O O O O O Hf O O Hf Hf O O Hf O Hf O O O O O O Hf Hf Hf O Hf O Hf Hf O Hf O O O O Hf O O O Hf Hf O O Hf O O O Hf O O Hf O O O Hf O O O O O La O O La Ga La O La O O O O O Ga La La O O", "tags": "11101001111001111000000001101101110011010000100011111010011010010000101122212222121121212211212111112211211111222112112211221221122212111222122111111111111111111111", "positions_angstrom": [[2.374, 9.896, 10.584], [1.69, 8.572, 11.244], [5.958, 6.154, 8.984], [5.727, 4.44, 7.219], [3.703, 4.205, 16.76], [9.86, 3.636, 5.819], [4.069, 10.345, 7.558], [7.513, 7.772, 10.29], [1.342, 2.529, 12.995], [6.947, 3.92, 9.644], [8.278, 5.609, 17.536], [3.89, 1.062, 5.216], [5.192, 7.603, 6.004], [6.118, 0.995, 11.092], [10.438, 1.807, 13.149], [3.149, 5.834, 9.065], [1.562, 6.192, 9.216], [2.062, 2.992, 5.568], [9.553, 6.292, 5.977], [6.739, 4.906, 8.377], [4.602, 10.347, 6.013], [10.162, 10.208, 6.445], [0.714, 2.523, 7.756], [4.682, 3.587, 5.131], [3.867, 2.398, 7.474], [3.792, 4.853, 15.24], [2.3, 1.639, 11.96], [0.279, 1.008, 5.648], [8.939, 2.34, 9.016], [8.512, 8.663, 9.299], [3.622, 2.554, 5.854], [1.348, 7.58, 10.041], [5.314, 1.343, 12.434], [7.027, 8.443, 11.678], [6.201, 0.14, 6.18], [4.479, 6.776, 8.847], [4.315, 7.244, 11.673], [0.499, 1.354, 10.215], [4.22, 1.172, 8.5], [2.963, 1.525, 9.424], [7.399, 4.626, 5.243], [4.439, 8.884, 5.306], [8.222, 4.952, 7.69], [5.248, 6.187, 5.209], [5.455, 1.117, 9.586], [1.017, 6.368, 7.685], [5.783, 4.693, 5.627], [9.318, 7.638, 8.313], [0.729, 5.122, 10.105], [10.499, 4.825, 11.543], [2.935, 7.978, 12.177], [2.036, 0.958, 10.542], [0.35, 3.852, 15.568], [8.778, 4.847, 6.144], [6.747, 10.009, 11.333], [7.301, 9.563, 6.683], [8.658, 9.953, 5.904], [1.139, 4.04, 12.437], [4.366, 5.744, 12.166], [10.303, 7.266, 7.069], [7.513, 1.888, 11.14], [10.142, 0.188, 7.999], [4.367, 7.405, 7.374], [8.179, 3.07, 10.236], [7.586, 9.566, 8.286], [0.325, 8.695, 6.415], [10.347, 1.604, 8.767], [0.586, 2.57, 6.14], [9.202, 3.894, 11.165], [6.732, 8.081, 6.28], [9.366, 9.568, 10.267], [4.423, 7.764, 10.124], [8.613, 9.488, 21.656], [5.114, 6.766, 21.855], [1.614, 8.24, 23.24], [5.117, 4.526, 17.488], [3.356, 1.844, 23.664], [10.36, 0.403, 22.134], [5.107, 4.236, 21.658], [10.36, 5.652, 22.141], [2.443, 7.955, 19.422], [5.116, 8.239, 23.245], [3.477, 5.507, 19.935], [10.251, 0.373, 20.044], [6.862, 0.402, 22.142], [10.345, 5.868, 19.938], [6.859, 1.841, 23.67], [7.965, 6.263, 14.881], [10.364, 9.535, 23.608], [1.612, 6.765, 21.853], [0.94, 6.935, 17.194], [9.79, 1.764, 18.564], [1.61, 1.516, 21.848], [10.362, 8.997, 18.387], [8.608, 2.988, 23.245], [1.692, 9.952, 19.263], [5.267, 10.06, 17.83], [6.806, 5.36, 19.978], [0.598, 8.783, 16.463], [7.881, 2.849, 18.731], [1.608, 2.987, 23.242], [6.867, 9.535, 23.618], [4.576, 0.08, 14.979], [5.11, 2.457, 19.286], [3.363, 7.096, 23.664], [6.524, 3.457, 14.442], [1.149, 1.172, 18.019], [6.344, 1.226, 18.453], [1.674, 6.199, 18.98], [1.273, 2.058, 16.11], [10.36, 1.841, 23.666], [3.361, 5.652, 22.139], [8.612, 6.766, 21.854], [6.012, 1.511, 14.423], [4.243, 9.144, 16.31], [8.61, 1.518, 21.852], [7.613, 7.405, 16.752], [3.405, 10.507, 20.019], [3.366, 9.538, 23.616], [10.365, 7.093, 23.669], [6.741, 1.501, 16.402], [8.638, 9.395, 19.499], [5.119, 9.486, 21.659], [5.112, 1.514, 21.856], [8.327, 0.299, 18.077], [8.614, 8.239, 23.242], [6.861, 5.651, 22.143], [9.586, 1.717, 16.44], [2.541, 5.111, 17.454], [3.361, 0.402, 22.138], [6.851, 4.284, 23.619], [1.618, 9.487, 21.655], [2.497, 9.443, 17.396], [5.108, 2.99, 23.244], [8.739, 8.997, 16.137], [2.849, 8.267, 15.126], [5.116, 4.373, 19.525], [8.602, 4.238, 21.661], [6.865, 7.092, 23.67], [1.608, 4.236, 21.659], [8.722, 4.732, 19.334], [10.353, 4.284, 23.615], [3.356, 4.287, 23.616], [7.733, 0.574, 14.234], [3.125, 2.705, 16.712], [1.004, 0.065, 15.405], [5.623, 5.571, 14.132], [5.706, 7.649, 16.233], [0.087, 7.648, 14.777], [9.248, 0.1, 12.3], [8.303, 0.34, 16.08], [1.58, 5.825, 15.211], [5.671, 7.878, 12.389], [8.516, 3.81, 15.992], [10.247, 3.669, 18.497], [7.438, 8.056, 18.67], [6.883, 0.032, 20.041], [2.251, 2.244, 14.289], [8.18, 8.363, 12.811], [9.199, 7.112, 13.728], [2.519, 10.163, 13.742], [4.838, 8.611, 19.624], [10.027, 6.052, 12.45], [0.693, 9.154, 12.347]]}, "run_times": ["melt and quench of 2 cells with the learned potential PET-MAD, 64 runs (164 atoms): 2,234 to 7,259 s each on 4 vCPUs (AMD EPYC, Intel Xeon).", "r²SCAN relaxation, 128 runs (164 atoms): 120 to 1,363 s each on 16 vCPUs (AMD EPYC, Intel Xeon).", "HSE06 single point, 4 runs (164 atoms): 431 to 812 s each on 16 vCPUs (AMD EPYC, Intel Xeon)."]}